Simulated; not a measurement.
{"formula": "CdS", "space_group": "F-43m", "property": "sound speeds, the Debye temperature, and rough estimates of the thermal conductivity", "method": {"name": "Christoffel's equation for sound, starting from the crystal as relaxed in RPBE", "program": "dft", "run_in": "RPBE", "by_quantity": ["Debye temperature, longitudinal speed of sound, transverse speed of sound: RPBE, from the elastic constants"], "in_general": "The elastic constants, from strained cells in the ground state's own method, give the speeds and the Debye temperature. Cahill's model gives the conductivity of a glass, and Slack's formula a rough one for the crystal, with no scattering calculated and the anharmonicity guessed from Poisson's ratio. In our test on 51 measured crystals, with r²SCAN's elastic constants, Slack's was typically off by a factor of 2.6, either way. The ground state's own program gives the stresses. Our own scripts fit the elastic constants to them, and apply the published formulas."}, "structure": {"cell": {"a": 6.008}, "sites": [["Cd", "4a", 0, 0, 0], ["S", "4c", 0.25, 0.25, 0.25]], "relaxed_in": "RPBE", "starting_structure": "a measured one from the Crystallography Open Database"}, "values": {"longitudinal_sound_speed_of_a_polycrystal_in_km/s": 3.98, "shear_sound_speed_of_a_polycrystal_in_km/s": 1.99, "Debye_mean_of_the_sound_speeds_in_km/s": 2.2, "highest_sound_speed_in_any_direction_in_km/s": 4.27, "lowest_sound_speed_in_any_direction_in_km/s": 1.51, "acoustic_impedance_of_a_polycrystal_in_MRayl": 17.6, "Debye_temperature_from_the_elastic_constants_in_K": 218, "least_lattice_thermal_conductivity_at_300_K_by_Cahill's_model_in_W/(m_K)": 0.47, "lattice_thermal_conductivity_at_300_K_by_Slack's_formula_in_W/(m_K)": 3.5}, "notes_on_the_results": {"notes": ["Sound, from the elastic constants by the DFT code's RPBE: in a polycrystal 3.98 km/s lengthwise and 1.99 in shear, from a bulk modulus of 47.0 GPa, a shear modulus of 17.5 GPa and a density of 4.43 g/cm³. Its acoustic impedance is 17.6 MRayl.", "The three waves' speeds in km/s are 3.69, 2.39 and 2.39 along a. Over all directions they range from 1.51 to 4.27.", "Debye temperature: 218 K, from a mean speed of 2.20 km/s, which is over the single crystal's directions and weights the slowest waves most.", "Cahill's model gives 0.47 W/(m K) at 300 K for the conductivity that its lattice would have as a glass, which is roughly the least that it could have.", "Slack's formula gives 3.5 W/(m K) at 300 K, for 2 atoms in the primitive cell and a Grüneisen parameter of 2.01, which is only guessed from Poisson's ratio, 0.33. No scattering of phonons was calculated."]}, "run_times": {"this_calculation": ["RPBE relaxation in a fixed cell for the elastic constants, 2 runs (2 atoms, 7×7×7 k-mesh, 3 steps): 7 to 9 s each on 4 vCPUs (Intel Xeon)."]}}